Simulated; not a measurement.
{"pair": "Mg–S", "atomic_numbers": [12, 16], "series": ["Short-range repulsion between Mg and another atom", "Short-range repulsion between S and another atom"], "about": "The energy of two neutral atoms as they're pushed together, over that of the separate atoms in the same method. It sets how an ion scatters and slows in plasma etching, sputtering and implantation. Each value is that of the lowest electronic state found with the nuclei at rest. A real collision can be too fast to stay in that state, and can eject electrons, and in a solid the neighbours change the last few eV.", "method": "All-electron calculations in PySCF, spin-unrestricted, with scalar relativity (spin-free X2C), Gaussian nuclei, density fitting and no spin–orbit coupling. The basis is Dyall's uncontracted all-electron triple-zeta one, to which we added even-tempered diffuse functions, and d and f functions in its gaps. It has no counterpoise correction. Of the functionals, r²SCAN is the main one, and only ωB97M-V has a term for dispersion.", "search": "At each distance r²SCAN searched the spins and the numbers of filled σ, π, δ and φ orbitals, in the like double-zeta basis, with real orbitals and the symmetry C2v. It moved one electron at a time, tried the neighbouring distances' configurations and orbitals, and tried opposite spins on the two atoms. The other methods ranked up to twelve of its configurations within 2 eV of its lowest, in that basis. Its own lowest few and each of theirs were then run in the triple-zeta basis, where each method gives its lowest. They all start from r²SCAN's orbitals, so they can miss a state that it puts higher or lacks, as where Hartree–Fock would part the two spins further, or slide into another of the same symmetry. No solution's stability was tested, so one may be a saddle point, and too high. For each free atom, up to eight within 2 eV were run in every method. A d-block atom was also run from every high-spin filling of its s and d orbitals, and of their hybrids. Under about 100 eV, Hartree–Fock then made a like search of its own for the pair, and gives the lower of its two results. MP2 and CCSD(T) weren't run on that search's states.", "correlated_methods": "CCSD(T) is unrestricted MP2 in the triple-zeta basis, plus the difference between CCSD(T) and MP2 in the double-zeta one, without its highest empty orbitals. For the pair it's the lowest over the configurations that are lowest in r²SCAN, ωB97M-V or MP2. A run with an amplitude over 0.6 has broken down, and isn't counted, for the pair or for an atom. CCSD(T) also needs the same Hartree–Fock determinant in both bases. So under 100 eV it isn't given where a jump in the difference between their MP2 correlation energies suggests otherwise, as at about 0.2% of points. MP2 and CCSD(T) correlate all 28 electrons.", "formulas": "ZBL, Kr–C and Molière aren't calculations of this pair. They're the general screened Coulomb formulas that simulators of sputtering and implantation use, with the last two on Firsov's screening length, as in SDTrimSP's manual (Mutzke et al., report IPP 2019-02).", "numerical_checks": "A sample of 89 pairs was searched again, about twice as widely. Atoms with open d shells are the hardest to search, and there is one such atom in 39 of those pairs, and two in 14. Of the sample's 1845 distances, the second search was over 0.05 eV lower at 5 (at worst by 0.08 eV, for Mg–La at 2.2 Å, or 4% of its energy of 2.11 eV), and the first at 4 (at worst by 0.12 eV, for Br–Zr at 2 Å, or 7.1% of its energy of -1.67 eV). At 24 test geometries of 12 pairs, a much finer grid, exact integrals on the same density, and dropping fewer nearly dependent functions each moved r²SCAN's repulsion by at most 0.004 eV, and at most 0.7%.", "lab_check": "This sort of pair hasn't been checked against measurements, which we have only for pairs of noble gases. Pairs of noble gases missed our check against 26 curves of 14 pairs, which were fitted to the scattering of fast beams between 1954 and 1974, and mostly come from one review (Leonas, Sov. Phys. Usp. 15, 266 (1973)). At the middles of those curves, from 0.4 to 78 eV, r²SCAN's closest approach is off by a mean 5.4% (the mark was 5%, the signed mean is +3.7% and the worst 13%), CCSD(T)'s by 5.4% and the ZBL formula's by 9.7%. In its changes between pairs, of a mean 0.61 Å, r²SCAN is off by 21% (the mark was a third), with the right sign in 219 of the 222 over 0.1 Å.", "free_atoms_in_r²SCAN": {"Mg": {"spin": 0, "highest_filled_level_eV": -4.82}, "S": {"spin": 2, "highest_filled_level_eV": -6.39}}, "energies_eV": [{"distance_Å": 0.125, "r²SCAN": 9827.5, "LDA": 9813.4, "PBE0": 9826.6, "ωB97M-V": 9830.4, "Hartree–Fock": 9840.7, "MP2": 9829.9, "CCSD(T)": 9831.7, "ZBL": 9358.3, "Kr–C": 9708.6, "Molière": 9288.4}, {"distance_Å": 0.15, "r²SCAN": 7230.6, "LDA": 7217.1, "PBE0": 7229.8, "ωB97M-V": 7233.4, "Hartree–Fock": 7243.2, "MP2": 7233.6, "CCSD(T)": 7235.0, "ZBL": 6820.5, "Kr–C": 7105.9, "Molière": 6808.2}, {"distance_Å": 0.2, "r²SCAN": 4236.0, "LDA": 4224.8, "PBE0": 4235.1, "ωB97M-V": 4238.1, "Hartree–Fock": 4245.4, "MP2": 4237.9, "CCSD(T)": 4238.9, "ZBL": 3978.9, "Kr–C": 4200.0, "Molière": 4041.4}, {"distance_Å": 0.25, "r²SCAN": 2662.0, "LDA": 2652.6, "PBE0": 2660.9, "ωB97M-V": 2663.3, "Hartree–Fock": 2668.6, "MP2": 2662.7, "CCSD(T)": 2663.3, "ZBL": 2517.6, "Kr–C": 2703.9, "Molière": 2627.3}, {"distance_Å": 0.3, "r²SCAN": 1778.5, "LDA": 1770.4, "PBE0": 1777.6, "ωB97M-V": 1779.5, "Hartree–Fock": 1783.8, "MP2": 1779.0, "CCSD(T)": 1779.3, "ZBL": 1681.7, "Kr–C": 1840.0, "Molière": 1818.0}, {"distance_Å": 0.35, "r²SCAN": 1256.3, "LDA": 1249.1, "PBE0": 1255.5, "ωB97M-V": 1257.5, "Hartree–Fock": 1260.9, "MP2": 1256.8, "CCSD(T)": 1257.4, "ZBL": 1168.9, "Kr–C": 1301.8, "Molière": 1316.2}, {"distance_Å": 0.4, "r²SCAN": 934.8, "LDA": 928.0, "PBE0": 933.9, "ωB97M-V": 935.7, "Hartree–Fock": 939.3, "MP2": 935.4, "CCSD(T)": 935.9, "ZBL": 838.1, "Kr–C": 948.1, "Molière": 985.5}, {"distance_Å": 0.45, "r²SCAN": 719.5, "LDA": 713.3, "PBE0": 719.1, "ωB97M-V": 719.9, "Hartree–Fock": 726.4, "MP2": 720.1, "CCSD(T)": 720.7, "ZBL": 616.1, "Kr–C": 706.4, "Molière": 756.8}, {"distance_Å": 0.5, "r²SCAN": 539.3, "LDA": 534.2, "PBE0": 538.7, "ωB97M-V": 539.5, "Hartree–Fock": 544.1, "MP2": 539.1, "CCSD(T)": 539.6, "ZBL": 462.4, "Kr–C": 536.2, "Molière": 592.6}, {"distance_Å": 0.6, "r²SCAN": 302.2, "LDA": 298.8, "PBE0": 302.0, "ωB97M-V": 302.6, "Hartree–Fock": 305.5, "MP2": 301.7, "CCSD(T)": 302.0, "ZBL": 273.7, "Kr–C": 322.9, "Molière": 378.9}, {"distance_Å": 0.7, "r²SCAN": 178.4, "LDA": 175.8, "PBE0": 178.5, "ωB97M-V": 178.8, "Hartree–Fock": 181.2, "MP2": 178.0, "CCSD(T)": 178.3, "ZBL": 170.5, "Kr–C": 203.8, "Molière": 251.8}, {"distance_Å": 0.8, "r²SCAN": 111.3, "LDA": 109.1, "PBE0": 111.4, "ωB97M-V": 111.6, "Hartree–Fock": 113.9, "MP2": 111.0, "CCSD(T)": 111.3, "ZBL": 110.3, "Kr–C": 133.4, "Molière": 171.7}, {"distance_Å": 0.9, "r²SCAN": 72.77, "LDA": 70.85, "PBE0": 72.9, "ωB97M-V": 73.03, "Hartree–Fock": 75.27, "MP2": 72.61, "CCSD(T)": 72.93, "ZBL": 73.55, "Kr–C": 89.92, "Molière": 119.3}, {"distance_Å": 1.0, "r²SCAN": 49.35, "LDA": 47.64, "PBE0": 49.47, "ωB97M-V": 49.54, "Hartree–Fock": 51.78, "MP2": 49.26, "CCSD(T)": 49.57, "ZBL": 50.18, "Kr–C": 62.04, "Molière": 83.95}, {"distance_Å": 1.1, "r²SCAN": 34.14, "LDA": 32.63, "PBE0": 34.27, "ωB97M-V": 34.31, "Hartree–Fock": 36.52, "MP2": 34.1, "CCSD(T)": 34.42, "ZBL": 34.91, "Kr–C": 43.62, "Molière": 59.73}, {"distance_Å": 1.2, "r²SCAN": 23.54, "LDA": 22.17, "PBE0": 23.66, "ωB97M-V": 23.7, "Hartree–Fock": 25.86, "MP2": 23.5, "CCSD(T)": 23.83, "ZBL": 24.69, "Kr–C": 31.15, "Molière": 42.86}, {"distance_Å": 1.3, "r²SCAN": 15.72, "LDA": 14.46, "PBE0": 15.83, "ωB97M-V": 15.88, "Hartree–Fock": 17.96, "MP2": 15.66, "CCSD(T)": 15.99, "ZBL": 17.72, "Kr–C": 22.52, "Molière": 30.98}, {"distance_Å": 1.4, "r²SCAN": 9.839, "LDA": 8.712, "PBE0": 9.96, "ωB97M-V": 10.02, "Hartree–Fock": 12.04, "MP2": 9.78, "CCSD(T)": 10.11, "ZBL": 12.88, "Kr–C": 16.45, "Molière": 22.52}, {"distance_Å": 1.5, "r²SCAN": 5.513, "LDA": 4.515, "PBE0": 5.653, "ωB97M-V": 5.717, "Hartree–Fock": 7.68, "MP2": 5.474, "CCSD(T)": 5.798, "ZBL": 9.475, "Kr–C": 12.12, "Molière": 16.46}, {"distance_Å": 1.6, "r²SCAN": 2.445, "LDA": 1.566, "PBE0": 2.611, "ωB97M-V": 2.677, "Hartree–Fock": 4.584, "MP2": 2.436, "CCSD(T)": 2.755, "ZBL": 7.048, "Kr–C": 8.988, "Molière": 12.08}, {"distance_Å": 1.8, "r²SCAN": -0.984, "LDA": -1.687, "PBE0": -0.769, "ωB97M-V": -0.697, "Hartree–Fock": 1.068, "MP2": -0.941, "CCSD(T)": -0.635, "ZBL": 4.019, "Kr–C": 5.027, "Molière": 6.586}, {"distance_Å": 2.0, "r²SCAN": -2.215, "LDA": -2.826, "PBE0": -1.97, "ωB97M-V": -1.887, "Hartree–Fock": -0.595, "MP2": -2.152, "CCSD(T)": -1.859, "ZBL": 2.375, "Kr–C": 2.859, "Molière": 3.634}], "closest_approach": {"about": "The turning point of a head-on collision with that energy in the centre-of-mass frame, by interpolating each method's energies.", "values": [{"energy_eV": 1, "distance_Å": {"r²SCAN": 1.664, "LDA": 1.625, "PBE0": 1.673, "ωB97M-V": 1.676, "Hartree–Fock": 1.806, "MP2": 1.664, "CCSD(T)": 1.68, "ZBL": 2.357, "Kr–C": 2.384, "Molière": 2.445}, "formulas'_errors_in_%_of_r²SCAN's_distance": {"ZBL": 41.7, "Kr–C": 43.3, "Molière": 47.0}, "of_the_methods_but_Hartree–Fock": {"spread_in_%_of_r²SCAN's_distance": 3.3, "against_ZBL": "all stop the atoms closer together"}}, {"energy_eV": 3, "distance_Å": {"r²SCAN": 1.579, "LDA": 1.546, "PBE0": 1.585, "ωB97M-V": 1.587, "Hartree–Fock": 1.672, "MP2": 1.578, "CCSD(T)": 1.59, "ZBL": 1.91, "Kr–C": 1.983, "Molière": 2.065}, "formulas'_errors_in_%_of_r²SCAN's_distance": {"ZBL": 21.0, "Kr–C": 25.6, "Molière": 30.8}, "of_the_methods_but_Hartree–Fock": {"spread_in_%_of_r²SCAN's_distance": 2.8, "against_ZBL": "all stop the atoms closer together"}}, {"energy_eV": 10, "distance_Å": {"r²SCAN": 1.397, "LDA": 1.375, "PBE0": 1.399, "ωB97M-V": 1.4, "Hartree–Fock": 1.443, "MP2": 1.396, "CCSD(T)": 1.402, "ZBL": 1.482, "Kr–C": 1.564, "Molière": 1.662}, "formulas'_errors_in_%_of_r²SCAN's_distance": {"ZBL": 6.1, "Kr–C": 12.0, "Molière": 19.0}, "of_the_methods_but_Hartree–Fock": {"spread_in_%_of_r²SCAN's_distance": 2.0, "against_ZBL": "all stop the atoms closer together"}}, {"energy_eV": 30, "distance_Å": {"r²SCAN": 1.135, "LDA": 1.122, "PBE0": 1.136, "ωB97M-V": 1.137, "Hartree–Fock": 1.157, "MP2": 1.135, "CCSD(T)": 1.138, "ZBL": 1.143, "Kr–C": 1.211, "Molière": 1.31}, "formulas'_errors_in_%_of_r²SCAN's_distance": {"ZBL": 0.7, "Kr–C": 6.7, "Molière": 15.4}, "of_the_methods_but_Hartree–Fock": {"spread_in_%_of_r²SCAN's_distance": 1.4, "against_ZBL": "all stop the atoms closer together"}}, {"energy_eV": 100, "distance_Å": {"r²SCAN": 0.824, "LDA": 0.819, "PBE0": 0.825, "ωB97M-V": 0.825, "Hartree–Fock": 0.83, "MP2": 0.824, "CCSD(T)": 0.824, "ZBL": 0.824, "Kr–C": 0.872, "Molière": 0.95}, "formulas'_errors_in_%_of_r²SCAN's_distance": {"ZBL": -0.1, "Kr–C": 5.8, "Molière": 15.2}, "of_the_methods_but_Hartree–Fock": {"spread_in_%_of_r²SCAN's_distance": 0.7, "against_ZBL": "they disagree on the sign"}}, {"energy_eV": 300, "distance_Å": {"r²SCAN": 0.601, "LDA": 0.599, "PBE0": 0.601, "ωB97M-V": 0.602, "Hartree–Fock": 0.603, "MP2": 0.601, "CCSD(T)": 0.601, "ZBL": 0.582, "Kr–C": 0.615, "Molière": 0.656}, "formulas'_errors_in_%_of_r²SCAN's_distance": {"ZBL": -3.3, "Kr–C": 2.3, "Molière": 9.1}, "of_the_methods_but_Hartree–Fock": {"spread_in_%_of_r²SCAN's_distance": 0.4, "against_ZBL": "all stop the atoms farther apart"}}, {"energy_eV": 1000, "distance_Å": {"r²SCAN": 0.388, "LDA": 0.3868, "PBE0": 0.3878, "ωB97M-V": 0.3882, "Hartree–Fock": 0.3887, "MP2": 0.3881, "CCSD(T)": 0.3882, "ZBL": 0.3729, "Kr–C": 0.3913, "Molière": 0.3973}, "formulas'_errors_in_%_of_r²SCAN's_distance": {"ZBL": -3.9, "Kr–C": 0.9, "Molière": 2.4}, "of_the_methods_but_Hartree–Fock": {"spread_in_%_of_r²SCAN's_distance": 0.4, "against_ZBL": "all stop the atoms farther apart"}}, {"energy_eV": 3000, "distance_Å": {"r²SCAN": 0.2364, "LDA": 0.2361, "PBE0": 0.2364, "ωB97M-V": 0.2365, "Hartree–Fock": 0.2367, "MP2": 0.2364, "CCSD(T)": 0.2365, "ZBL": 0.23, "Kr–C": 0.2375, "Molière": 0.2337}, "formulas'_errors_in_%_of_r²SCAN's_distance": {"ZBL": -2.7, "Kr–C": 0.5, "Molière": -1.2}, "of_the_methods_but_Hartree–Fock": {"spread_in_%_of_r²SCAN's_distance": 0.2, "against_ZBL": "all stop the atoms farther apart"}}]}, "momentum_transfer_cross_section": {"about": "The classical scattering integral of 1 − cos θ over the impact area, at that energy in the centre-of-mass frame, by our own quadrature. A calculated curve counts only where it's positive, so the pair's attraction is left out. The nuclear stopping is the energy that the moving atom loses to one at rest, integrated over the impact area, and so is that area times half its loss in a head-on collision. It's for the elements' mean masses, and leaves out electronic stopping.", "values": [{"energy_eV": 100, "area_Å²": {"r²SCAN": 2.67, "LDA": 2.63, "PBE0": 2.68, "ωB97M-V": 2.68, "Hartree–Fock": 2.72, "MP2": 2.67, "CCSD(T)": 2.68, "ZBL": 2.64, "Kr–C": 2.97, "Molière": 3.52}, "formulas'_errors_in_%_of_r²SCAN's_area": {"ZBL": -1.3, "Kr–C": 11.0, "Molière": 31.6}, "nuclear_stopping": {"Mg on S": {"energy_in_the_laboratory_eV": 176, "eV_Å²": {"r²SCAN": 231.0, "ZBL": 227.0}}, "S on Mg": {"energy_in_the_laboratory_eV": 232, "eV_Å²": {"r²SCAN": 304.0, "ZBL": 300.0}}}}, {"energy_eV": 300, "area_Å²": {"r²SCAN": 1.43, "LDA": 1.42, "PBE0": 1.43, "ωB97M-V": 1.43, "Hartree–Fock": 1.44, "MP2": 1.43, "CCSD(T)": 1.43, "ZBL": 1.37, "Kr–C": 1.54, "Molière": 1.8}, "formulas'_errors_in_%_of_r²SCAN's_area": {"ZBL": -3.9, "Kr–C": 7.8, "Molière": 25.9}, "nuclear_stopping": {"Mg on S": {"energy_in_the_laboratory_eV": 527, "eV_Å²": {"r²SCAN": 370.0, "ZBL": 355.0}}, "S on Mg": {"energy_in_the_laboratory_eV": 696, "eV_Å²": {"r²SCAN": 487.0, "ZBL": 469.0}}}}, {"energy_eV": 1000, "area_Å²": {"r²SCAN": 0.663, "LDA": 0.659, "PBE0": 0.663, "ωB97M-V": 0.664, "Hartree–Fock": 0.667, "MP2": 0.663, "CCSD(T)": 0.664, "ZBL": 0.599, "Kr–C": 0.665, "Molière": 0.72}, "formulas'_errors_in_%_of_r²SCAN's_area": {"ZBL": -9.8, "Kr–C": 0.3, "Molière": 8.6}, "nuclear_stopping": {"Mg on S": {"energy_in_the_laboratory_eV": 1758, "eV_Å²": {"r²SCAN": 572.0, "ZBL": 516.0}}, "S on Mg": {"energy_in_the_laboratory_eV": 2319, "eV_Å²": {"r²SCAN": 755.0, "ZBL": 681.0}}}}, {"energy_eV": 3000, "area_Å²": {"r²SCAN": 0.263, "LDA": 0.262, "PBE0": 0.263, "ωB97M-V": 0.263, "Hartree–Fock": 0.264, "MP2": 0.263, "CCSD(T)": 0.263, "ZBL": 0.247, "Kr–C": 0.268, "Molière": 0.268}, "formulas'_errors_in_%_of_r²SCAN's_area": {"ZBL": -6.2, "Kr–C": 1.8, "Molière": 1.9}, "nuclear_stopping": {"Mg on S": {"energy_in_the_laboratory_eV": 5274, "eV_Å²": {"r²SCAN": 680.0, "ZBL": 638.0}}, "S on Mg": {"energy_in_the_laboratory_eV": 6957, "eV_Å²": {"r²SCAN": 897.0, "ZBL": 841.0}}}}]}, "electronic_states": {"about": "In r²SCAN. The screening is the energy as a share of the bare nuclei's repulsion. The spin is the excess of electrons with one spin over those with the other, or 2S. Where S² is well over S(S + 1), the determinant mixes several spin states, and its spin needn't be the true ground state's. Other methods' spins are given where their lowest configuration's differs. A dipole is positive if the second atom's end is. The next configuration's energy is over the lowest's, and is given only where one that was run lies within 1 eV. It has to differ in its numbers of σ, π, δ or φ electrons, or of doubly filled orbitals.", "values": [{"distance_Å": 0.125, "screening": 0.444, "electrons": "14 σ, 12 π, 2 δ", "spin": 0, "S²": 1.0, "highest_filled_level_eV": -3.85, "dipole_D": 2.61, "spin_in_other_methods": {"LDA": 2, "PBE0": 2, "ωB97M-V": 2, "Hartree–Fock": 2, "MP2": 2, "CCSD(T)": 2}, "next_configuration_eV": 0.72, "starts_tried": 15}, {"distance_Å": 0.15, "screening": 0.392, "electrons": "14 σ, 12 π, 2 δ", "spin": 0, "S²": 1.0, "highest_filled_level_eV": -4.19, "dipole_D": 2.68, "spin_in_other_methods": {"LDA": 2, "PBE0": 2, "ωB97M-V": 2, "Hartree–Fock": 2, "MP2": 2, "CCSD(T)": 2}, "starts_tried": 12}, {"distance_Å": 0.2, "screening": 0.306, "electrons": "14 σ, 12 π, 2 δ", "spin": 2, "S²": 2.01, "highest_filled_level_eV": -4.7, "dipole_D": 2.84, "starts_tried": 13}, {"distance_Å": 0.25, "screening": 0.241, "electrons": "14 σ, 12 π, 2 δ", "spin": 2, "S²": 2.01, "highest_filled_level_eV": -5.11, "dipole_D": 2.99, "starts_tried": 15}, {"distance_Å": 0.3, "screening": 0.193, "electrons": "14 σ, 12 π, 2 δ", "spin": 0, "S²": 1.43, "highest_filled_level_eV": -5.27, "dipole_D": 1.89, "spin_in_other_methods": {"LDA": 2, "PBE0": 2, "ωB97M-V": 2, "Hartree–Fock": 4, "MP2": 2, "CCSD(T)": 2}, "next_configuration_eV": 0.24, "starts_tried": 22}, {"distance_Å": 0.35, "screening": 0.159, "electrons": "14 σ, 12 π, 2 δ", "spin": 4, "S²": 6.01, "highest_filled_level_eV": -5.05, "dipole_D": -0.56, "starts_tried": 16}, {"distance_Å": 0.4, "screening": 0.135, "electrons": "14 σ, 12 π, 2 δ", "spin": 4, "S²": 6.01, "highest_filled_level_eV": -4.65, "dipole_D": -0.48, "next_configuration_eV": 0.67, "starts_tried": 17}, {"distance_Å": 0.45, "screening": 0.117, "electrons": "16 σ, 12 π", "spin": 0, "S²": 0.0, "highest_filled_level_eV": -5.98, "dipole_D": -0.71, "next_configuration_eV": 0.87, "starts_tried": 10}, {"distance_Å": 0.5, "screening": 0.0975, "electrons": "16 σ, 12 π", "spin": 0, "S²": 0.0, "highest_filled_level_eV": -5.61, "dipole_D": -0.95, "starts_tried": 8}, {"distance_Å": 0.6, "screening": 0.0656, "electrons": "16 σ, 12 π", "spin": 0, "S²": 0.0, "highest_filled_level_eV": -6.01, "dipole_D": -1.09, "starts_tried": 6}, {"distance_Å": 0.7, "screening": 0.0452, "electrons": "16 σ, 12 π", "spin": 0, "S²": 0.0, "highest_filled_level_eV": -6.07, "dipole_D": -1.28, "starts_tried": 6}, {"distance_Å": 0.8, "screening": 0.0322, "electrons": "16 σ, 12 π", "spin": 0, "S²": 0.0, "highest_filled_level_eV": -5.93, "dipole_D": -1.29, "starts_tried": 6}, {"distance_Å": 0.9, "screening": 0.0237, "electrons": "16 σ, 12 π", "spin": 0, "S²": 0.0, "highest_filled_level_eV": -5.75, "dipole_D": -1.23, "starts_tried": 6}, {"distance_Å": 1.0, "screening": 0.0178, "electrons": "16 σ, 12 π", "spin": 0, "S²": 0.0, "highest_filled_level_eV": -5.62, "dipole_D": -1.31, "starts_tried": 6}, {"distance_Å": 1.1, "screening": 0.0136, "electrons": "16 σ, 12 π", "spin": 0, "S²": 0.0, "highest_filled_level_eV": -5.58, "dipole_D": -1.68, "starts_tried": 6}, {"distance_Å": 1.2, "screening": 0.0102, "electrons": "16 σ, 12 π", "spin": 0, "S²": 0.0, "highest_filled_level_eV": -5.62, "dipole_D": -2.4, "starts_tried": 6}, {"distance_Å": 1.3, "screening": 0.00739, "electrons": "16 σ, 12 π", "spin": 0, "S²": 0.0, "highest_filled_level_eV": -5.73, "dipole_D": -3.35, "starts_tried": 6}, {"distance_Å": 1.4, "screening": 0.00498, "electrons": "16 σ, 12 π", "spin": 0, "S²": 0.0, "highest_filled_level_eV": -5.88, "dipole_D": -4.34, "starts_tried": 8}, {"distance_Å": 1.5, "screening": 0.00299, "electrons": "16 σ, 12 π", "spin": 0, "S²": 0.0, "highest_filled_level_eV": -6.04, "dipole_D": -5.21, "starts_tried": 8}, {"distance_Å": 1.6, "screening": 0.00141, "electrons": "16 σ, 12 π", "spin": 0, "S²": 0.0, "highest_filled_level_eV": -5.98, "dipole_D": -5.9, "starts_tried": 8}, {"distance_Å": 1.8, "screening": -0.000641, "electrons": "16 σ, 12 π", "spin": 0, "S²": 0.0, "highest_filled_level_eV": -5.47, "dipole_D": -6.86, "starts_tried": 8}, {"distance_Å": 2.0, "screening": -0.0016, "electrons": "16 σ, 12 π", "spin": 0, "S²": 0.0, "highest_filled_level_eV": -5.16, "dipole_D": -7.46, "spin_in_other_methods": {"Hartree–Fock": 2}, "next_configuration_eV": 0.83, "starts_tried": 8}]}, "convergence_with_the_basis": [{"distance_Å": 0.25, "r²SCAN_eV": {"double_zeta": 2681.8, "triple_zeta": 2662.0, "quadruple_zeta": 2660.8}, "triple_over_quadruple_in_%": 0.0}, {"distance_Å": 0.6, "r²SCAN_eV": {"double_zeta": 303.8, "triple_zeta": 302.2, "quadruple_zeta": 302.1}, "triple_over_quadruple_in_%": 0.0}, {"distance_Å": 1.1, "r²SCAN_eV": {"double_zeta": 34.48, "triple_zeta": 34.14, "quadruple_zeta": 34.12}, "triple_over_quadruple_in_%": 0.1}, {"distance_Å": 1.6, "r²SCAN_eV": {"double_zeta": 2.442, "triple_zeta": 2.445, "quadruple_zeta": 2.445}, "triple_over_quadruple_in_%": 0.0}], "against_VASP": {"about": "How close VASP's PAW files can come. These are other runs than those above: r²SCAN without spin and with Fermi smearing of 0.3 eV, for the pair and its atoms, so that both codes treat spin and occupations alike. The values are free energies. VASP had its PBE-made files, a cubic box of 11 Å and the stated cutoff. Its error is against PySCF with all electrons, and includes those of its frozen cores, its overlapping spheres, its cutoff and its box, and that of PySCF's basis. The box's reached 3.5% in tests with Cs, at 3 eV. VASP's error is given as a percentage only where the all-electron repulsion is over 3 eV. A null is a run that didn't converge or finish, as VASP's may not where its spheres overlap far.", "values": [{"distance_Å": 0.7, "all_electrons_eV": 178.0, "VASP_eV": {"Mg and S at 400 eV": 112.2, "Mg_pv and S at 500 eV": 144.3, "Mg_sv_GW and S_h at 900 eV": 135.0}, "error_in_%": {"Mg and S at 400 eV": -37.0, "Mg_pv and S at 500 eV": -18.9, "Mg_sv_GW and S_h at 900 eV": -24.2}}, {"distance_Å": 0.8, "all_electrons_eV": 110.9, "VASP_eV": {"Mg and S at 400 eV": 83.84, "Mg_pv and S at 500 eV": 93.07, "Mg_sv_GW and S_h at 900 eV": 92.76}, "error_in_%": {"Mg and S at 400 eV": -24.4, "Mg_pv and S at 500 eV": -16.1, "Mg_sv_GW and S_h at 900 eV": -16.4}}, {"distance_Å": 0.9, "all_electrons_eV": 72.39, "VASP_eV": {"Mg and S at 400 eV": 63.32, "Mg_pv and S at 500 eV": 63.14, "Mg_sv_GW and S_h at 900 eV": 66.19}, "error_in_%": {"Mg and S at 400 eV": -12.5, "Mg_pv and S at 500 eV": -12.8, "Mg_sv_GW and S_h at 900 eV": -8.6}}, {"distance_Å": 1.0, "all_electrons_eV": 48.96, "VASP_eV": {"Mg and S at 400 eV": 47.7, "Mg_pv and S at 500 eV": 44.83, "Mg_sv_GW and S_h at 900 eV": 47.55}, "error_in_%": {"Mg and S at 400 eV": -2.6, "Mg_pv and S at 500 eV": -8.4, "Mg_sv_GW and S_h at 900 eV": -2.9}}, {"distance_Å": 1.1, "all_electrons_eV": 33.76, "VASP_eV": {"Mg and S at 400 eV": 35.02, "Mg_pv and S at 500 eV": 32.49, "Mg_sv_GW and S_h at 900 eV": 33.72}, "error_in_%": {"Mg and S at 400 eV": 3.7, "Mg_pv and S at 500 eV": -3.8, "Mg_sv_GW and S_h at 900 eV": -0.1}}, {"distance_Å": 1.2, "all_electrons_eV": 23.16, "VASP_eV": {"Mg and S at 400 eV": 24.6, "Mg_pv and S at 500 eV": 23.16, "Mg_sv_GW and S_h at 900 eV": 23.28}, "error_in_%": {"Mg and S at 400 eV": 6.2, "Mg_pv and S at 500 eV": 0.0, "Mg_sv_GW and S_h at 900 eV": 0.5}}, {"distance_Å": 1.3, "all_electrons_eV": 15.33, "VASP_eV": {"Mg and S at 400 eV": 16.28, "Mg_pv and S at 500 eV": 15.65, "Mg_sv_GW and S_h at 900 eV": 15.38}, "error_in_%": {"Mg and S at 400 eV": 6.2, "Mg_pv and S at 500 eV": 2.1, "Mg_sv_GW and S_h at 900 eV": 0.3}}, {"distance_Å": 1.4, "all_electrons_eV": 9.45, "VASP_eV": {"Mg and S at 400 eV": 9.955, "Mg_pv and S at 500 eV": 9.704, "Mg_sv_GW and S_h at 900 eV": 9.459}, "error_in_%": {"Mg and S at 400 eV": 5.3, "Mg_pv and S at 500 eV": 2.7, "Mg_sv_GW and S_h at 900 eV": 0.1}}, {"distance_Å": 1.5, "all_electrons_eV": 5.12, "VASP_eV": {"Mg and S at 400 eV": 5.357, "Mg_pv and S at 500 eV": 5.255, "Mg_sv_GW and S_h at 900 eV": 5.118}, "error_in_%": {"Mg and S at 400 eV": 4.6, "Mg_pv and S at 500 eV": 2.6, "Mg_sv_GW and S_h at 900 eV": 0.0}}, {"distance_Å": 1.6, "all_electrons_eV": 2.041, "VASP_eV": {"Mg and S at 400 eV": 2.144, "Mg_pv and S at 500 eV": 2.102, "Mg_sv_GW and S_h at 900 eV": 2.038}}, {"distance_Å": 1.8, "all_electrons_eV": -1.445, "VASP_eV": {"Mg and S at 400 eV": -1.425, "Mg_pv and S at 500 eV": -1.426, "Mg_sv_GW and S_h at 900 eV": -1.444}}]}, "run_times": ["a free atom's levels in PySCF, in r²SCAN and then Hartree–Fock, to choose its frozen core, 2 runs (1 atoms): 2 to 3 s each on 16 vCPUs (AMD EPYC).", "all-electron runs of a free atom in PySCF: a search of its configurations in r²SCAN, and then LDA, PBE0, ωB97M-V, Hartree–Fock, MP2 and CCSD(T), 2 runs (1 atoms): 21 to 51 s each on 16 vCPUs (AMD EPYC).", "all-electron runs of the pair at each distance in PySCF: a search of its configurations in r²SCAN, and then LDA, PBE0, ωB97M-V, Hartree–Fock, MP2 and CCSD(T) (2 atoms): 1,558 s on 16 vCPUs (AMD EPYC).", "a search of the pair's configurations, in all-electron Hartree–Fock in PySCF (2 atoms): 52 s on 16 vCPUs (Intel Xeon).", "all-electron r²SCAN single points without spin in PySCF, of the pair and its atoms (2 atoms): 30 s on 16 vCPUs (AMD EPYC)."]}